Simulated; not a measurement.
{"formula": "TiVCr", "space_group": "I4mm", "property": "plasma frequency and Fermi velocity", "method": {"name": "r²SCAN", "program": "The DFT code and BoltzTraP2 26.3.1", "known_error": "In our tests on 28 metals, its plasma frequencies missed the measured ones by 13% in the median and were mostly too high, most of all in the magnets Fe and FeSn, at 1.7 and 2.6 times the measured."}, "notes": ["BoltzTraP2 interpolated the bands from 216 irreducible k-points. The sums over the Fermi surface are at 300 K, without spin–orbit coupling. The plasma frequency is Drude's, unscreened. All electrons are taken to have one mean free path λ, which isn't calculated. Correlations that make electrons heavier are left out.", "These are the figures of the magnetic order that is given, and can change much with that order.", "The remaining notes are on the crystal's structure and ground state.", "r²SCAN puts the magnetic metals Cr, Fe and Co too low in energy beside many of their compounds, so one that has been made can seem unstable, most of all where that element is among its competing phases.", "r²SCAN can give a metal moments that are too large, or that the real one lacks, and can choose the wrong order."], "structure": {"cell": {"a": 3.052, "c": 9.322}, "sites": [["Ti", "2a", 0, 0, 0], ["V", "2a", 0, 0, 0.3139], ["Cr", "2a", 0, 0, 0.6747]], "relaxed_in": "r²SCAN", "starting_structure": "a calculated one from the Alexandria database"}, "values": {"plasma_frequency_eV": 4.02, "rms_fermi_velocity_1e5_m_per_s": 3.15, "resistivity_times_mean_free_path_1e-16_ohm_m2": 10.1, "lowest_plasma_frequency_eV": 2.87, "highest_plasma_frequency_eV": 4.49, "resistivity_times_mean_free_path_along_best_axis_1e-16_ohm_m2": 7.86, "resistivity_times_mean_free_path_along_worst_axis_1e-16_ohm_m2": 23.5}, "ground_state": {"method": "r²SCAN", "program": "dft", "energy_above_hull_meV_per_atom": 60, "magnetic_order": "antiferromagnetic"}, "notes_on_the_results": {"notes": ["The plasma frequency is 4.49 eV in the ab plane and 2.87 along c, with a root mean square of 4.02. On their own k-mesh, these sums have 0.91 states per eV and atom at the Fermi level.", "The resistivity times λ is 7.86 × 10⁻¹⁶ Ω m² in the ab plane and 23.5 along c, with a harmonic mean of 10.1.", "The remaining notes are on the crystal's structure and ground state.", "The crystal's relaxation began in space group Cm with 3 atoms in the primitive cell, and ended within 0.03 Å of the higher symmetry of space group I4mm."]}, "run_times": {"this_property": ["r²SCAN single point with band energies (6 atoms, 1,014 k-points, bands at 98 k-points, spin-polarised): 29 s on 4 vCPUs (Intel Xeon).", "r²SCAN single point with band energies, 2 runs (6 atoms, 1,014 k-points, spin-polarised): 12 s (bands at 216 k-points) and 37 s (bands at 320 k-points) on 16 vCPUs (Intel Xeon).", "BoltzTraP2, band interpolation and Boltzmann transport, 2 runs (6 atoms, 12 bands): 8 s (216 irreducible k-points) and 10 s (98 irreducible k-points) on 4 vCPUs (AMD EPYC).", "Together these used 16 vCPU-minutes."]}}